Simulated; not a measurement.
{"formula": "AuSH", "space_group": "Aem2", "property": "Bader charges", "method": {"name": "r²SCAN+rVV10, with Bader's analysis of the density", "program": "our DFT code", "known_error": "In our tests on over 100 crystals, our DFT code's and VASP's mean charges of an element differed by 0.01 e in the median, and by about 0.3 e at most, in perchlorates, where our DFT code's match a calculation with all the electrons."}, "notes": ["A Bader charge is not an oxidation state: in a salt it's usually smaller, and in an alloy it also counts how the atoms share the space.", "Our own script averages the atoms' charges, and gives any maximum of the density on a bond between two like atoms of a non-metal or metalloid to those atoms.", "The values leave out spin–orbit coupling.", "The remaining notes are on the crystal's structure and ground state.", "The gap in r²SCAN+rVV10 is typically 20 to 30% too narrow, by our tests.", "With spin–orbit coupling a gap in r²SCAN+rVV10 is usually too narrow, so it needn't be nearer the real one than the gap without."], "structure": {"cell": {"a": 4.968, "b": 6.996, "c": 6.16}, "sites": [["Au", "4a", 0, 0, 0], ["H", "4c", 0.4011, 0.25, 0.1936], ["S", "4c", 0.3026, 0.25, 0.9875]], "relaxed_in": "r²SCAN+rVV10", "starting_structure": "a calculated one from the Open Quantum Materials Database"}, "values": {"mean_charges_e": {"Au": 0.13, "H": 0.08, "S": -0.21}, "mean_basin_volumes_Å3": {"Au": 25.8, "H": 5.2, "S": 22.5}}, "ground_state": {"method": "r²SCAN+rVV10", "program": "our DFT code", "energy_above_hull_meV_per_atom": 0, "magnetic_order": "none"}, "run_times": {"this_property": ["Our DFT code, r²SCAN+rVV10 single point with Bader charges (6 atoms, 360 k-points): 18 s on 4 vCPUs (Intel Xeon)."]}}